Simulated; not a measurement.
{"formula": "SrPdAuIn2", "space_group": "P4/nmm", "property": "relaxed structure and formation energy", "method": {"name": "r²SCAN", "program": "dft", "known_error": "On alloys and other crystals with few anions or none in our tests, it missed measured formation enthalpies by 0.05 eV per atom and volumes by 1.5% on average. Its competing phases and elements may have used any of our builds. Put on one zero, their energies agreed within 0.13 meV per atom in nine of ten, but about one magnetic run in fifty ended in another state."}, "notes": ["A learned potential took the relaxation's first steps, and DFT finished it. No distortion of lower symmetry was looked for, except any that an order of spins or orbitals brings, so the crystal may be unstable against one.", "The values with spin–orbit coupling rest on a further run, with no atom moved. All the others leave it out.", "The hull is built from a list of measured and predicted phases of these elements, in the same method. Most of those were relaxed by a learned potential and then loosely by DFT, which in a few left the potential's cell as it was.", "In our tests the cohesive energies of 22 transition metals missed by 0.4 eV per atom on average, and a compound carries its elements' errors in proportion.", "The states at the Fermi level are averaged over about 0.1 eV.", "A label such as In1 counts that element's sites, in the structure's order.", "The formation energy is relative to fcc Sr (ferromagnetic in r²SCAN, unlike the real metal; the moments lower that metal by about 8 meV per Sr atom), fcc Pd (ferromagnetic in r²SCAN, unlike the real metal; the moments lower that metal by about 10 meV per Pd atom), fcc Au and tetragonal In.", "Our list of phases has no other structure of this formula, so none was compared."], "structure": {"origin_choice": 2, "cell": {"a": 4.658, "c": 11.18}, "sites": [["Sr", "2c", 0.25, 0.25, 0.2391], ["Pd", "2a", 0.75, 0.25, 0], ["Au", "2c", 0.25, 0.25, 0.6423], ["In", "2b", 0.75, 0.25, 0.5], ["In", "2c", 0.25, 0.25, 0.8857]], "relaxed_in": "r²SCAN", "before_relaxation": {"source": "a calculated one from the Open Quantum Materials Database", "space_group": "P4/nmm", "origin_choice": 2, "cell": {"a": 4.746, "c": 11.035}, "sites": [["Sr", "2c", 0.25, 0.25, 0.2372], ["Pd", "2a", 0.75, 0.25, 0], ["Au", "2c", 0.25, 0.25, 0.6406], ["In", "2b", 0.75, 0.25, 0.5], ["In", "2c", 0.25, 0.25, 0.8865]]}}, "values": {"formation_energy_eV_per_atom": -0.661, "energy_above_hull_meV_per_atom": 21, "cohesive_energy_eV_per_atom": 3.48, "band_gap_eV": 0.0, "states_at_fermi_level_per_eV_per_atom": 0.45, "unenhanced_sommerfeld_coefficient_mJ_per_K2_per_mol_of_atoms": 1.06, "density_g_per_cm3": 8.5, "volume_Å3_per_atom": 24.26, "magnetic_order": "none", "formation_energy_with_spin_orbit_eV_per_atom": -0.668, "band_gap_with_spin_orbit_eV": 0.0, "states_at_fermi_level_with_spin_orbit_per_eV_per_atom": 0.43, "dimensions_of_bonding": 3, "is_polar": false, "nearest_neighbours_Å": {"Pd–In": 2.66, "Au–In": 2.72, "Sr–Pd": 3.55}, "neighbours": {"Sr": "4 Pd at 3.55 Å, 4 Au at 3.55 Å and 8 In (4 at 3.58 and 4 at 3.73 Å)", "Pd": "4 In at 2.66 Å, 4 Pd at 3.29 Å and 4 Sr at 3.55 Å", "Au": "5 In (1 at 2.72 and 4 at 2.82 Å) and 4 Sr at 3.55 Å", "In1": "4 Au at 2.82 Å, 4 In at 3.29 Å and 4 Sr at 3.73 Å [distorted cuboctahedron]", "In2": "4 Pd at 2.66 Å, 1 Au at 2.72 Å and 4 Sr at 3.58 Å"}, "lowest_mixture_of_other_formulas": [{"formula": "SrAuIn", "space_group": "Pnma", "share_of_atoms": 0.467, "formation_energy_eV_per_atom": -0.745, "structure_is_from": "the Materials Project"}, {"formula": "Pd2In3", "space_group": "P-3m1", "share_of_atoms": 0.333, "formation_energy_eV_per_atom": -0.556, "structure_is_from": "the Materials Project"}, {"formula": "SrPd3In2", "space_group": "P6mm", "share_of_atoms": 0.133, "formation_energy_eV_per_atom": -0.719, "structure_is_from": "our own calculations"}, {"formula": "SrAu2", "space_group": "Imma", "share_of_atoms": 0.067, "formation_energy_eV_per_atom": -0.793, "structure_is_from": "the Materials Project"}], "energy_above_that_mixture_meV_per_atom": 21}, "notes_on_the_results": {"notes": ["No lower state came from starting with parallel spins."]}, "run_times": {"relaxation_and_ground_state": ["The learned potential PET-MAD, first guess at the structure, which DFT may not use (10 atoms): 12 s on 4 vCPUs (Intel Xeon).", "r²SCAN single point, 5 runs (10 atoms): from 11 s (128 k-points, light settings) to 21 s (384 k-points) on 4 vCPUs (AMD EPYC), summing to 80 s.", "r²SCAN relaxation (10 atoms, 192 k-points, 7 steps): 13 s on 16 vCPUs (AMD EPYC).", "r²SCAN single point with band energies (10 atoms, 196 k-points, bands at 101 k-points): 10 s on 16 vCPUs (AMD EPYC).", "r²SCAN single point with density of states (10 atoms, 147 k-points, 1,176-point k-mesh for the density of states): 10 s on 16 vCPUs (AMD EPYC).", "r²SCAN+SOC single point with density of states (10 atoms, 147 k-points, 1,176-point k-mesh for the density of states): 35 s on 16 vCPUs (AMD EPYC).", "Together these used 24 vCPU-minutes."]}}